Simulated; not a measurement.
{"formula": "Ba5Re3O15F", "space_group": "P6_3cm", "property": "electric field gradients and quadrupole couplings", "method": {"name": "r²SCAN", "program": "dft", "known_error": "In our tests on 74 crystals, 83 quadrupole couplings of various elements lay typically 10% from the measured ones, and within 25% four times in five, though small ones can be far off."}, "notes": ["The gradients are for atoms at rest. Vzz is the tensor's principal value of largest size. A coupling is the size of eQVzz/h, for the isotope's tabulated quadrupole moment Q (Stone, IAEA, INDC(NDS)-0833, 2021). A site's number counts its element's sites in the structure's order. The gradients are calculated with harder PAW data than usual, which can change the gradients at elements other than Re by about a tenth.", "Spin–orbit coupling is left out, which can move the gradients at and beside Re. In our tests it moved some heavy elements' by next to nothing, and Bi's in Bi₂Se₃ by over half.", "The remaining notes are on the crystal's structure and ground state.", "The gap in r²SCAN is typically 20 to 30% too narrow, by our tests."], "structure": {"cell": {"a": 10.823, "c": 7.925}, "sites": [["Ba", "4b", "1/3", "2/3", 0], ["Ba", "6c", 0.255, 0, 0.2382], ["Re", "6c", 0.389, 0, 0.7946], ["O", "6c", 0.2899, 0, 0.6212], ["O", "12d", 0.132, 0.5558, 0.2544], ["O", "12d", 0.1324, 0.3867, 0.9355], ["F", "2a", 0, 0, 0.261]], "relaxed_in": "r²SCAN", "starting_structure": "a calculated one from the Open Quantum Materials Database"}, "values": {"sites": {"Ba1": {"Vzz_1e21_V_per_m2": -3.23, "asymmetry": 0.0, "isotope": "137Ba", "quadrupole_coupling_size_MHz": 18.4, "highest_NQR_line_MHz": 9.21}, "Ba2": {"Vzz_1e21_V_per_m2": -3.53, "asymmetry": 0.42, "isotope": "137Ba", "quadrupole_coupling_size_MHz": 20.2, "highest_NQR_line_MHz": 10.4}, "Re": {"Vzz_1e21_V_per_m2": 44.4, "asymmetry": 0.03, "Vzz_axis": "towards a neighbouring O", "isotope": "187Re", "quadrupole_coupling_size_MHz": 2083, "highest_NQR_line_MHz": 625}, "O1": {"Vzz_1e21_V_per_m2": 4.09, "asymmetry": 0.05, "isotope": "17O", "quadrupole_coupling_size_MHz": 2.53, "highest_NQR_line_MHz": 0.759}, "O2": {"Vzz_1e21_V_per_m2": 5.43, "asymmetry": 0.54, "isotope": "17O", "quadrupole_coupling_size_MHz": 3.36, "highest_NQR_line_MHz": 0.959}, "O3": {"Vzz_1e21_V_per_m2": 5.64, "asymmetry": 0.49, "isotope": "17O", "quadrupole_coupling_size_MHz": 3.49, "highest_NQR_line_MHz": 1.0}, "F": {"Vzz_1e21_V_per_m2": -0.9, "asymmetry": 0.0}}}, "ground_state": {"method": "r²SCAN", "program": "dft", "energy_above_hull_meV_per_atom": 0, "magnetic_order": "none"}, "notes_on_the_results": {"notes": ["Among the atoms of Re, Vzz lies along 6 different directions.", "By Löwdin's projections, Re's d orbitals hold 4.56 electrons, and dxy + dx²−y² − (dxz + dyz)/2 − dz² is −0.06, with z along the axis of Vzz. These counts move charge from anions to cations, so they compare only between sites with like neighbours, and to about 0.03 electron. A positive imbalance makes Vzz more positive, but uneven p orbitals, which aren't counted, often outweigh it."]}, "run_times": {"this_property": ["r²SCAN single point with electric field gradients (48 atoms, 80 k-points, 800 eV cutoff): 1.9 min on 16 vCPUs (AMD EPYC).", "r²SCAN single point (48 atoms, 80 k-points): 48 s on 16 vCPUs (AMD EPYC).", "Together these used 43 vCPU-minutes."]}}